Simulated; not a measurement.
{"formula": "RbNaAu2Se2", "space_group": "Amm2", "property": "orbital make-up of the electronic states", "method": {"name": "r²SCAN+rVV10, with Löwdin's projections of the states", "program": "our DFT code", "known_error": "In our tests on 61 crystals, our DFT code and VASP agreed within 0.05 eV on a centre and 1 point on a share nine times in ten, but another choice of orbitals often changes a share by 10 to 60% of itself, and typically moves a centre by 0.1 eV, or by 0.3 for an early metal's d and 0.7 for a metal's p."}, "notes": ["Our DFT code projects the states on free atoms' orbitals, made orthogonal by Löwdin's method, and our own script averages over energy, so counts and shares are approximate.", "A shell's centre is the mean energy of the middle 80% of its filled states, over all its element's atoms, and its marks are the means around their 10% and 90% points. Its count includes its share of the bonds, so a formally empty shell has one too.", "Energies are from the valence-band top, and states are counted down to −12 eV, or −17 for Rb 4p and Se 4p. A shell may have gaps between its marks, so its centre is a mean and needn't be a level. Weight in a distant band can pull a mark far out, and the centre too.", "The shares of the highest filled and the lowest empty state are means over any states that are degenerate with them. Those within 0.3 eV can differ, since a flatter band nearby can outweigh that state.", "These states are calculated without spin–orbit coupling, which would split Au 5d, Rb 4p and Se 4p.", "The remaining notes are on the crystal's structure and ground state.", "The gap in r²SCAN+rVV10 is typically 20 to 30% too narrow, by our tests.", "With spin–orbit coupling a gap in r²SCAN+rVV10 is usually too narrow, so it needn't be nearer the real one than the gap without."], "caution": "Some of these results are doubtful; see the notes after them.", "values": {"filled_shells": {"Rb 4p": {"electrons_per_atom": 6.0, "centre_eV": -10.78, "lower_mark_eV": -10.9, "upper_mark_eV": -10.6}, "Au 5d": {"electrons_per_atom": 9.6, "centre_eV": -3.41, "lower_mark_eV": -4.8, "upper_mark_eV": -2.0}, "Se 4p": {"electrons_per_atom": 4.9, "centre_eV": -2.38, "lower_mark_eV": -5.3, "upper_mark_eV": -0.5}}, "shares_within_0.3_eV_of_the_valence_band_top_percent": {"Se 4p": 76, "Au 5d": 20, "the rest": 5}, "shares_within_0.3_eV_of_the_conduction_band_bottom_percent": {"Se 4p": 9, "Au 5d": 6, "the rest": 85}, "shares_of_the_highest_filled_state_percent": {"Se 4p": 82, "Au 5d": 17, "the rest": 2}, "shares_of_the_lowest_empty_state_percent": {"Au 5d": 4, "Se 4p": 4, "the rest": 93}}, "structure": {"cell": {"a": 6.272, "b": 6.328, "c": 8.655}, "sites": [["Rb", "2a", 0, 0, 0], ["Na", "2b", 0.5, 0, 0.32], ["Au", "4c", 0.2417, 0, 0.6163], ["Se", "2a", 0, 0, 0.3923], ["Se", "2b", 0.5, 0, 0.8252]], "relaxed_in": "r²SCAN+rVV10", "starting_structure": "a calculated one from the Open Quantum Materials Database"}, "ground_state": {"method": "r²SCAN+rVV10", "program": "our DFT code", "energy_above_hull_meV_per_atom": 50, "magnetic_order": "none"}, "notes_on_the_results": {"notes": ["The highest energy at which Rb 4p holds most of the states is −10.49 eV, and the next band begins 4.85 eV above that.", "The rest of the states lies in shells that aren't named, such as most elements' outer s, or in no orbital, as between the atoms. At the conduction-band bottom it is so large that the named shells are a poor description. Most metals' empty p shells aren't projected on, so their neighbours' counts and shares take in part of that weight."]}, "run_times": {"this_property": ["Our DFT code, r²SCAN+rVV10 single point with density of states (6 atoms, 100 k-points, 1,089-point k-mesh for the density of states): 31 s on 16 vCPUs (Intel Xeon)."]}}